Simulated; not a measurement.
{"formula": "BaPt(BO3)2", "space_group": "R-3", "property": "lattice thermal conductivity", "of": {"temperature_K": 300}, "method": {"name": "the phonons' Boltzmann equation with three-phonon, four-phonon and isotope scattering, and wave-like tunnelling between branches, on forces from r²SCAN", "program": "The DFT code, phono3py 4.13 and FourPhonon 1.3, with our own scripts for the force constants", "known_error": "In our test of r²SCAN near 300 K on 44 crystals that are bonded in three dimensions, it lay typically 13% above single crystals' measured values and 50% above polycrystals', and one in ten was off by a factor of 2."}, "notes": ["The crystal is taken as perfectly ordered, and any mixing of its elements on one kind of site, as in a solid solution, would usually lower the conductivity, and greatly if their masses differ widely.", "The conductivity is a mean over directions, for the perfect lattice as it is at 0 K, whether or not that survives to this temperature.", "The force constants were fitted to the forces in 142 randomly displaced supercells, with Born charges found by perturbation theory with r²SCAN.", "The strongest bonds set the cubic forces' share, which says little of a loosely held atom.", "The carriers' medians are weighted by the heat that each mode carries, and that of the free path needn't be the product of the other two. These medians follow whichever modes still carry the heat, so more scattering can raise them.", "Branches are counted from the lowest at each wavevector.", "The phonons' mesh has 1,089 wavevectors, and a listed mode's share of the heat is that of all its equivalent wavevectors together. The modes nearest Γ also stand for the longer waves that the mesh misses, so their shares, and those of the lowest frequencies, depend on the mesh.", "Tunnelling between branches is in the conductivity, and is left out of the shares of the heat and of the medians.", "Wavevectors q are in the reciprocal axes of the conventional cell.", "The values leave out spin–orbit coupling.", "The remaining notes are on the crystal's structure and ground state.", "In our tests on compounds of Rh, Ir, Pd, Pt or Au with oxygen or a halogen, the gap in r²SCAN was typically 30 to 50% narrower than HSE06's, which may itself be too wide."], "values": {"conductivity_W_per_m_K": 7.4, "conductivity_by_axis_W_per_m_K": {"a": 8.7, "b": 8.7, "c": 4.7}, "isotopically_pure_conductivity_W_per_m_K": 7.4, "conductivity_in_100_nm_grains_W_per_m_K": 4.6, "conductivity_by_axis_within_one_100_nm_grain_W_per_m_K": {"a": 5.5, "b": 5.5, "c": 2.7}, "frequency_below_which_heat_is_carried_in_100_nm_grains_cm-1": {"50%": 71, "90%": 172}, "percent_of_heat_by_the_lowest_three_branches_in_100_nm_grains": 65, "lattice_thermal_diffusivity_mm2_per_s": 3.5, "isochoric_heat_capacity_MJ_per_m3_K": 2.11, "heat_carriers": {"median_free_path_nm": 57, "median_speed_km_per_s": 2.7, "median_lifetime_ps": 17, "percent_of_heat_capacity_that_carries_half_the_heat": 1.0}, "frequency_below_which_heat_is_carried_cm-1": {"50%": 55, "90%": 146}, "percent_of_heat_by_frequency_cm-1": {"0 to 40": 25, "40 to 60": 30, "60 to 80": 18, "80 to 100": 9, "100 to 120": 5, "120 to 140": 3, "140 to 160": 4, "160 to 180": 2, "180 to 200": 2, "over 200": 4}, "percent_of_heat_by_branch": {"1": 24, "2": 28, "3": 26, "4": 4, "5": 6, "6": 5, "7 to 30": 7}, "modes_that_carry_the_most_heat": [{"branch": 3, "at": "q = (1/11, 0, 0)", "equivalent_wavevectors": 6, "frequency_cm-1": 43, "speed_km_per_s": 6.0, "lifetime_ps": 39, "percent_of_heat": 6.6}, {"branch": 1, "at": "q = (1/11, 0, 1/3)", "equivalent_wavevectors": 6, "frequency_cm-1": 22, "speed_km_per_s": 3.0, "lifetime_ps": 100, "percent_of_heat": 3.6}, {"branch": 2, "at": "q = (1/11, 0, 0)", "equivalent_wavevectors": 6, "frequency_cm-1": 24, "speed_km_per_s": 3.7, "lifetime_ps": 52, "percent_of_heat": 3.3}, {"branch": 2, "at": "q = (1/11, 0, 1/3)", "equivalent_wavevectors": 6, "frequency_cm-1": 23, "speed_km_per_s": 2.7, "lifetime_ps": 100, "percent_of_heat": 3.0}, {"branch": 3, "at": "q = (0, 0, 1/3)", "equivalent_wavevectors": 2, "frequency_cm-1": 28, "speed_km_per_s": 4.5, "lifetime_ps": 88, "percent_of_heat": 2.7}, {"branch": 3, "at": "q = (0, 1/11, 1/3)", "equivalent_wavevectors": 6, "frequency_cm-1": 47, "speed_km_per_s": 5.2, "lifetime_ps": 24, "percent_of_heat": 2.5}, {"branch": 3, "at": "q = (1/11, 0, 1/3)", "equivalent_wavevectors": 6, "frequency_cm-1": 52, "speed_km_per_s": 5.4, "lifetime_ps": 18, "percent_of_heat": 2.1}, {"branch": 3, "at": "q = (1/11, 1/11, 0)", "equivalent_wavevectors": 6, "frequency_cm-1": 73, "speed_km_per_s": 5.4, "lifetime_ps": 21, "percent_of_heat": 2.1}], "heat_capacity_weighted_anharmonic_linewidth_percent_of_frequency": 1.4, "cubic_forces_at_classical_thermal_displacements_percent_of_harmonic": 14, "four_phonon_percent_of_heat_carrying_phonons_scattering": 8, "tunnelling_percent_of_conductivity": 3}, "structure": {"cell": {"a": 4.919, "c": 17.923}, "sites": [["Ba", "3a", 0, 0, 0], ["Pt", "3b", 0, 0, 0.5], ["B", "6c", 0, 0, 0.2252], ["O", "18f", 0.0336, 0.4142, 0.898]], "relaxed_in": "r²SCAN", "starting_structure": "a calculated one, made by putting other elements into a structure from the Materials Project or the Crystallography Open Database and relaxing it with the learned potential PET-OMat"}, "ground_state": {"method": "r²SCAN", "program": "dft", "energy_above_hull_meV_per_atom": 26, "magnetic_order": "none"}, "notes_on_the_results": {"notes": ["The conductivity would be 10% higher without four-phonon scattering, and 2% lower in the relaxation-time approximation.", "Our own correction for the longest sound waves, which phono3py's mesh samples poorly, gives 12% of the conductivity.", "The grains' walls are taken to scatter every phonon. The conductivity in grains includes 0.17 W/(m K) of tunnelling, which was calculated again with the walls' scattering added to the modes' widths. The values by axis within one grain include tunnelling.", "By the fitted force constants, the lowest optical mode at Γ is 91 cm⁻¹, moving the atoms mostly perpendicular to c, with 67% of its kinetic energy on Ba, 19% on Pt and 13% on O; and the lowest mode of the waves that double the cell, at q = (0, 0, 3/2), is 56 cm⁻¹, moving the atoms mostly perpendicular to c, with 63% of its kinetic energy on Pt and 31% on O. A mode can be low because its atoms are heavy, so these shares needn't show which atom is held most loosely.", "A separate calculation of its harmonic spectrum, by frozen waves, found no imaginary mode at its own wavevectors."]}, "run_times": {"this_property": ["Drawing of randomly displaced supercells: 2 s on 4 vCPUs (AMD EPYC).", "r²SCAN single point, 144 runs: from 6 s (30 atoms, 2×2×2 k-mesh) to 21 s (50 atoms, 2×2×2 k-mesh) on 4 vCPUs (AMD EPYC), summing to 30 min.", "r²SCAN single point, 2 runs (50 atoms, 12 k-points): 8 s each on 16 vCPUs (AMD EPYC).", "r²SCAN DFPT permittivity and Born charges with their ground state (10 atoms, 196 k-points, further k-points of its own for the field's response): 12 s on 16 vCPUs (AMD EPYC).", "phono3py and FourPhonon, phonon Boltzmann transport with three-phonon scattering and randomly sampled four-phonon processes, after a fit of force constants to given forces (10 atoms, 1,089 three-phonon q-points): 3.9 min on 16 vCPUs (Intel Xeon).", "Together these used 3.1 vCPU-hours."]}}